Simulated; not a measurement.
{"formula": "Cs2(N3)Br", "space_group": "P4/mbm", "property": "band gap", "method": {"name": "HSE06, without phonons or spin–orbit coupling, but for the values that name the coupling", "program": "dft", "known_error": "In our tests on ten ionic halides to which it gave 4 to 6 eV, HSE06 was 1.1 to 2.6 eV narrower than the measured band gap."}, "notes": ["The remaining notes are on the crystal's structure and ground state.", "r²SCAN makes azides too stable beside N₂. So an azide can seem stable though the real one would release energy by giving off N₂."], "structure": {"cell": {"a": 6.266, "c": 8.15}, "sites": [["Cs", "4e", 0, 0, 0.2462], ["N", "2c", 0, 0.5, 0.5], ["N", "4h", 0.1329, 0.6329, 0.5], ["Br", "2d", 0, 0.5, 0]], "relaxed_in": "r²SCAN+rVV10", "starting_structure": "a calculated one from the Materials Cloud three-dimensional crystals database, as copied in the data set Massive Atomic Diversity"}, "values": {"band_gap_eV": 5.27, "gap_type": "direct", "valence_top_at": "Z", "conduction_bottom_at": "Z", "least_direct_gap_eV": 5.27, "band_gap_with_spin_orbit_eV": 5.27}, "ground_state": {"method": "r²SCAN+rVV10", "program": "dft", "energy_above_hull_meV_per_atom": 0, "band_gap_eV": 4.43, "magnetic_order": "none"}, "notes_on_the_results": {"notes": ["Spin–orbit coupling doesn't change the gap in r²SCAN on this structure, and so is taken not to change HSE06's."]}, "run_times": {"this_property": ["HSE06 single point with band energies (12 atoms, 3×3×3 k-mesh, bands at 5 k-points): 12 s on 16 vCPUs (AMD EPYC).", "r²SCAN single point, 2 runs (12 atoms): 7 s (36 k-points) and 8 s (108 k-points) on 4 vCPUs (AMD EPYC).", "r²SCAN single point with band energies (12 atoms, 36 k-points, bands at 65 k-points): 6 s on 16 vCPUs (AMD EPYC).", "r²SCAN single point with band energies (12 atoms, 36 k-points, bands at 17 k-points): 7 s on 4 vCPUs (AMD EPYC).", "r²SCAN+SOC single point with band energies (12 atoms, 36 k-points, with a search for the band edges over many further k-points): 6 s on 16 vCPUs (AMD EPYC).", "Together these used 7.9 vCPU-minutes.", "Of these, the runs added for a study of the band edges with spin–orbit coupling (methods run: r²SCAN, r²SCAN+SOC) used 4.7 vCPU-minutes.", "A calculation may also rest on runs that weren't added for it."]}}